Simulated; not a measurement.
{"material": "Ru(0001) on BaSO₄(100) (baryte structure)", "family": "metal films on oxides and halides", "design": {"metal": "Ru(0001)", "substrate": "BaSO4(100)"}, "interface": "Ru(0001) on BaSO₄(100) (baryte structure)", "metal_structure": "hcp", "model": "A clean film on a clean face, at 0 K. It is strained to a common cell with at least six of its atoms to a layer, and never to a smaller one or a multiple of that, even where the two lattices match, so it usually meets the face at many different sites. The work of adhesion is the work to part them, or twice the metal's surface energy if that is less. The contact angle follows from it by the Young–Dupré equation.", "method": "r²SCAN+rVV10 with PAW at 450 eV, in the DFT code. The learned potential PET-MAD searched for the face's reconstruction and the film's placing, and DFT relaxed the lowest that it found, with the ceramic's lower half held and the film's outer layers rigid. There is no dipole correction. Each material's crystal and surface energy, and an insulator's band edges, were calculated once beforehand, and aren't among this design's timed runs.", "check_against_measurements": {"summary": "The work of adhesion was compared with published wetting, mostly read at second hand (Harding 1970, Ogino 1973, Li 1992, Gladkikh 2015, and others). Nearly all is of liquid drops, whose works were divided by 0.78, the median ratio of the liquids' measured tensions to the calculated surface energies. On 46 pairs, changes were 0.73 J/m² off, against 0.84 for predicting none, but changes of substrate alone were no better than predicting none, and Fe, Co and Ni on silica came out about 1 J/m² too low. So the least change is supported only for a change of metal. A single contact angle, fitted to all pairs, does better, at 0.60. Pairs that reacted in the laboratory were left out, though some are allowed here, such as Ti on MgO. The angle was not scored, and the height and the barrier are unchecked. Three pairs that were found later, on Y₂O₃ and BaTiO₃, were missed by 0.4 to 0.6 J/m², and leave those figures nearly as they are. Only 16 of the listed crystals were compared, so the rest are unchecked, as are films of Sb, Bi and compounds.", "properties": {"work of adhesion": {"bar": "missed, with an error in a change of 0.73 J/m² where at most 0.45 was allowed, and 73% of signs right where 80% were needed", "least_change_taken_as_resolved": "0.8 J/m²"}}, "failed": {"a work of adhesion's change between two substrates": "an error in a change of 0.68 J/m², against a bar of 0.45 and 0.60 for predicting no change"}}, "work_of_adhesion_J_per_m2": 0.72, "work_to_part_J_per_m2": 0.72, "work_to_part_before_sides_relax_J_per_m2": 0.9, "work_to_part_by_PET_MAD_J_per_m2": 0.41, "contact_angle_degrees": 141, "metal_surface_energy_J_per_m2": 3.24, "ceramic_surface_energy_mean_of_both_faces_J_per_m2": 0.85, "first_layer_above_highest_ceramic_atom_angstrom": 2.18, "first_layer_to_nearest_ceramic_atom": {"Ru–S": {"least_angstrom": 3.14, "mean_angstrom": 3.86}, "Ru–O": {"least_angstrom": 2.19, "mean_angstrom": 2.95}, "Ru–Ba": {"least_angstrom": 3.43, "mean_angstrom": 4.12}}, "in_the_top_angstrom_of_a_cell_of_the_bare_face": "1 O", "area_angstrom2": 77.1, "film_principal_strains": [0.0175, 0.0031], "angle_as_laid_between_film_shortest_in_plane_bond_and_face_shortest_repeat_degrees": 0.0, "k_mesh": [5, 2, 1], "electron_barrier_with_HSE06_edges_eV": 3.23, "ceramic_HSE06_gap_on_its_mesh_eV": 8.26, "barrier_range_over_the_middle_atoms_eV": 0.39, "barrier_definition": "The bulk's HSE06 conduction edge, lined up on the electrostatic potential at the slab's middle atoms, less the slab's r²SCAN+rVV10 Fermi level. The range is the span of those atoms' line-ups. That span is between single sites of a thin, relaxed slab, and isn't the mean's error. In 173 test designs the innermost atoms alone moved the mean by at most about 0.25 eV.", "bulk_HSE06_and_r2SCAN_edges_seconds_on_16_CPUs": 94, "crystals": ["BaSO₄ is indexed in Pnma, with a = 8.848 Å, b = 5.408 Å, c = 7.126 Å, as DFT relaxed it. It started from the Crystallography Open Database's entry 8107510, which PET-MAD relaxed first."], "structure_relaxed_by_PET_MAD": {"cell_angstrom": [[5.408, 0.0, 0.0], [0.0, 14.252, 0.0], [0.0, 0.0, 28.708]], "elements": ["S", "S", "O", "O", "O", "O", "O", "O", "Ba", "Ba", "O", "O", "O", "O", "Ba", "Ba", "O", "O", "O", "O", "O", "O", "S", "S", "S", "S", "O", "O", "O", "O", "O", "O", "Ba", "Ba", "O", "O", "O", "O", "Ba", "Ba", "O", "O", "O", "O", "O", "O", "S", "S", "Ru", "Ru", "Ru", "Ru", "Ru", "Ru", "Ru", "Ru", "Ru", "Ru", "Ru", "Ru", "Ru", "Ru", "Ru", "Ru", "Ru", "Ru", "Ru", "Ru", "Ru", "Ru", "Ru", "Ru", "Ru", "Ru", "Ru", "Ru", "Ru", "Ru", "Ru", "Ru", "Ru", "Ru", "Ru", "Ru", "Ru", "Ru", "Ru", "Ru", "Ru", "Ru", "Ru", "Ru", "Ru", "Ru", "Ru", "Ru"], "positions_angstrom": [[1.354, 5.876, 6.717], [1.354, 13.002, 6.717], [0.164, 4.978, 6.866], [0.164, 12.103, 6.866], [2.543, 4.976, 6.866], [2.543, 12.102, 6.866], [1.354, 13.772, 5.5], [1.354, 6.646, 5.5], [1.353, 2.591, 7.662], [1.353, 9.717, 7.662], [1.355, 6.825, 7.903], [1.355, 13.951, 7.903], [4.056, 3.179, 8.774], [4.056, 10.305, 8.774], [4.057, 5.976, 8.832], [4.057, 13.102, 8.832], [1.352, 4.3, 9.707], [1.352, 11.425, 9.707], [5.259, 1.333, 9.748], [5.259, 8.458, 9.748], [2.852, 1.333, 9.748], [2.852, 8.458, 9.748], [4.056, 2.202, 9.893], [4.056, 9.328, 9.893], [1.356, 4.783, 11.099], [1.349, 11.912, 11.097], [0.135, 5.609, 11.353], [0.157, 12.77, 11.341], [2.551, 5.635, 11.346], [2.572, 12.735, 11.354], [4.039, 2.881, 11.191], [4.072, 10.005, 11.192], [1.457, 0.976, 11.915], [1.249, 8.091, 11.905], [1.36, 3.697, 12.129], [1.335, 10.827, 12.128], [4.161, 0.56, 12.631], [3.971, 7.667, 12.628], [4.113, 4.29, 13.466], [4.02, 11.404, 13.437], [2.531, 8.821, 14.218], [3.171, 1.578, 14.57], [4.509, -0.518, 14.703], [3.502, 6.624, 14.694], [5.579, 1.647, 14.285], [4.919, 8.674, 14.593], [4.358, 0.828, 14.064], [3.728, 7.956, 14.05], [4.665, 13.593, 16.868], [7.367, 13.567, 16.902], [6.005, 16.027, 16.837], [4.688, 18.388, 16.902], [8.674, 16.026, 16.832], [7.364, 18.387, 16.881], [6.039, 20.698, 16.904], [4.733, 23.148, 16.839], [8.737, 20.724, 16.863], [7.401, 23.156, 16.849], [6.031, 25.512, 16.896], [8.712, 25.509, 16.903], [6.021, 12.827, 18.937], [8.734, 12.827, 18.941], [7.366, 15.214, 18.906], [6.028, 17.562, 18.935], [4.662, 15.206, 18.894], [8.725, 17.559, 18.927], [7.386, 19.95, 18.932], [6.042, 22.339, 18.912], [4.67, 19.954, 18.941], [8.745, 22.332, 18.897], [7.378, 24.69, 18.942], [4.676, 24.684, 18.931], [4.675, 13.62, 21.08], [7.379, 13.62, 21.08], [6.027, 15.995, 21.08], [4.675, 18.37, 21.08], [8.73, 15.995, 21.08], [7.379, 18.37, 21.08], [6.027, 20.745, 21.08], [4.675, 23.121, 21.08], [8.73, 20.745, 21.08], [7.379, 23.121, 21.08], [6.027, 25.496, 21.08], [8.73, 25.496, 21.08], [6.027, 12.828, 23.208], [8.73, 12.828, 23.208], [7.378, 15.203, 23.208], [6.027, 17.578, 23.208], [4.675, 15.203, 23.208], [8.73, 17.578, 23.208], [7.378, 19.954, 23.208], [6.027, 22.329, 23.208], [4.675, 19.954, 23.208], [8.73, 22.329, 23.208], [7.378, 24.704, 23.208], [4.675, 24.704, 23.208]]}, "structure_relaxed_by_DFT": {"cell_angstrom": [[5.408, 0.0, 0.0], [0.0, 14.252, 0.0], [0.0, 0.0, 28.708]], "elements": ["S", "S", "O", "O", "O", "O", "O", "O", "Ba", "Ba", "O", "O", "O", "O", "Ba", "Ba", "O", "O", "O", "O", "O", "O", "S", "S", "S", "S", "O", "O", "O", "O", "O", "O", "Ba", "Ba", "O", "O", "O", "O", "Ba", "Ba", "O", "O", "O", "O", "O", "O", "S", "S", "Ru", "Ru", "Ru", "Ru", "Ru", "Ru", "Ru", "Ru", "Ru", "Ru", "Ru", "Ru", "Ru", "Ru", "Ru", "Ru", "Ru", "Ru", "Ru", "Ru", "Ru", "Ru", "Ru", "Ru", "Ru", "Ru", "Ru", "Ru", "Ru", "Ru", "Ru", "Ru", "Ru", "Ru", "Ru", "Ru", "Ru", "Ru", "Ru", "Ru", "Ru", "Ru", "Ru", "Ru", "Ru", "Ru", "Ru", "Ru"], "positions_angstrom": [[1.354, 5.876, 6.717], [1.354, 13.002, 6.717], [0.164, 4.978, 6.866], [0.164, 12.103, 6.866], [2.543, 4.976, 6.866], [2.543, 12.102, 6.866], [1.354, 13.772, 5.5], [1.354, 6.646, 5.5], [1.353, 2.591, 7.662], [1.353, 9.717, 7.662], [1.355, 6.825, 7.903], [1.355, 13.951, 7.903], [4.056, 3.179, 8.774], [4.056, 10.305, 8.774], [4.057, 5.976, 8.832], [4.057, 13.102, 8.832], [1.352, 4.3, 9.707], [1.352, 11.425, 9.707], [5.259, 1.333, 9.748], [5.259, 8.458, 9.748], [2.852, 1.333, 9.748], [2.852, 8.458, 9.748], [4.056, 2.202, 9.893], [4.056, 9.328, 9.893], [1.34, 4.787, 11.1], [1.359, 11.913, 11.1], [0.113, 5.605, 11.326], [0.17, 12.773, 11.33], [2.526, 5.65, 11.332], [2.584, 12.736, 11.329], [4.032, 2.894, 11.174], [4.08, 10.018, 11.175], [1.487, 0.974, 11.992], [1.203, 8.095, 11.985], [1.35, 3.696, 12.113], [1.352, 10.822, 12.112], [4.192, 0.563, 12.567], [3.922, 7.675, 12.565], [4.073, 4.266, 13.497], [4.018, 11.382, 13.5], [2.545, 8.816, 14.206], [3.13, 1.558, 14.48], [4.499, -0.496, 14.656], [3.535, 6.633, 14.652], [5.54, 1.673, 14.25], [4.943, 8.668, 14.499], [4.341, 0.83, 14.008], [3.736, 7.954, 14.0], [4.67, 13.614, 16.838], [7.37, 13.585, 16.864], [6.006, 16.052, 16.809], [4.703, 18.404, 16.862], [8.685, 16.045, 16.81], [7.359, 18.405, 16.843], [6.049, 20.712, 16.865], [4.737, 23.17, 16.814], [8.746, 20.743, 16.836], [7.412, 23.178, 16.816], [6.059, 25.53, 16.846], [8.712, 25.529, 16.863], [6.03, 12.836, 18.868], [8.734, 12.839, 18.879], [7.37, 15.224, 18.863], [6.032, 17.583, 18.878], [4.669, 15.227, 18.858], [8.732, 17.588, 18.883], [7.386, 19.962, 18.866], [6.047, 22.349, 18.866], [4.682, 19.965, 18.88], [8.748, 22.352, 18.86], [7.384, 24.709, 18.881], [4.684, 24.714, 18.884], [4.68, 13.635, 20.985], [7.384, 13.635, 20.985], [6.032, 16.011, 20.985], [4.68, 18.386, 20.985], [8.736, 16.011, 20.985], [7.384, 18.386, 20.985], [6.032, 20.761, 20.985], [4.68, 23.136, 20.985], [8.736, 20.761, 20.985], [7.384, 23.136, 20.985], [6.032, 25.512, 20.985], [8.736, 25.512, 20.985], [6.032, 12.844, 23.113], [8.736, 12.844, 23.113], [7.384, 15.219, 23.113], [6.032, 17.594, 23.113], [4.68, 15.219, 23.113], [8.736, 17.594, 23.113], [7.384, 19.97, 23.113], [6.032, 22.345, 23.113], [4.68, 19.97, 23.113], [8.736, 22.345, 23.113], [7.384, 24.72, 23.113], [4.68, 24.72, 23.113]]}, "run_times": ["search of a film's placings with PET-MAD (96 atoms): 109 s on 16 vCPUs (AMD EPYC).", "r²SCAN+rVV10 relaxation of a slab, 5 runs (48 to 96 atoms): 46 to 447 s each on 16 vCPUs (AMD EPYC).", "r²SCAN+rVV10 levels of a slab (96 atoms): 75 s on 16 vCPUs (AMD EPYC)."]}